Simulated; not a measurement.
{"formula": "BiScO3", "space_group": "C2/m", "property": "phonon spectrum", "method": {"name": "harmonic phonons by finite displacements in r²SCAN", "program": "Our DFT code for the forces and phonopy 4.13 for the interpolation, with our own scripts for the force constants and sums", "known_error": "In our tests of r²SCAN, 11 of 136 crystals with a measured structure had an imaginary mode, and in 7 crystals whose lowest mode was at 20i to 73i cm⁻¹, VASP's lay within 9 cm⁻¹ of it."}, "notes": ["The force constants are from frozen waves at 6 distinct wavevectors, on a superlattice that is at least 7 Å across.", "The LO–TO splitting is from Born charges and ε∞ found by perturbation theory in our DFT code with r²SCAN.", "The optical frequencies at Γ are without the shift of the longitudinal modes.", "The zone's boundary is listed only where a wave doubles the cell.", "The dispersion's lines are in the reciprocal axes of the conventional cell, and run from Γ up to the wave that doubles the primitive cell. A point with * is interpolated, which is least sure for the lowest branches, and can make a real mode imaginary. At ζ = 0 the longitudinal modes have their shift for that direction. On a superlattice under 10 Å across, a low mode with * can be off by half or more, as one was in our test of HfVGe. A mode with * that lies below the lowest calculated one may be the interpolation's own error.", "A negative frequency is an imaginary one.", "Wavevectors q are in the reciprocal axes of the conventional cell.", "The vibrations are calculated without spin–orbit coupling, which can shift them with such heavy atoms.", "The remaining notes are on the crystal's structure and ground state.", "With spin–orbit coupling a gap in r²SCAN is usually too narrow, so it needn't be nearer the real one than the gap without."], "caution": "Some of these results are doubtful; see the notes after them.", "structure": {"cell": {"a": 11.039, "b": 3.971, "c": 6.573, "beta": 97.07}, "sites": [["Bi", "4i", 0.124, 0, 0.3504], ["Sc", "4i", 0.3658, 0, 0.0815], ["O", "4i", 0.1651, 0, 0.0093], ["O", "4i", 0.3167, 0, 0.3782], ["O", "4i", 0.4475, 0, 0.8021]], "relaxed_in": "r²SCAN", "starting_structure": "a calculated one from the Alexandria database"}, "values": {"has_imaginary_modes": true, "most_imaginary_frequency_cm-1": -44, "most_imaginary_at": "Γ", "highest_frequency_cm-1": 642, "optical_frequencies_at_gamma_cm-1": [-44, 96, 106, 122, 152, 155, 168, 184, 241, 253, 295, 305, 318, 348, 348, 370, 377, 390, 402, 411, 461, 490, 493, 507, 522, 551, 562], "highest_longitudinal_frequency_at_gamma_cm-1": 632, "frequencies_at_zone_boundary_cm-1": {"q = (0, 0, 1/2)": [-41, 57, 66, 69, 90, 105, 109, 133, 192, 197, 205, 238, 242, 296, 306, 315, 326, 340, 366, 382, 417, 426, 466, 468, 494, 513, 523, 551, 555, 611], "q = (1, 0, 1/2)": [-40, 47, 48, 78, 100, 122, 136, 146, 155, 189, 204, 221, 241, 276, 307, 336, 349, 352, 355, 359, 374, 419, 433, 471, 488, 538, 554, 557, 571, 586], "q = (1, 0, 0)": [-36, 42, 66, 76, 88, 112, 117, 142, 145, 173, 207, 238, 257, 261, 312, 322, 348, 365, 366, 369, 390, 407, 437, 468, 488, 494, 554, 554, 567, 606], "q = (1/2, 1/2, 1/2)": [40, 49, 76, 86, 92, 104, 151, 151, 200, 207, 228, 266, 268, 289, 328, 334, 345, 358, 373, 382, 383, 420, 432, 440, 454, 465, 519, 536, 632, 638], "q = (1/2, 1/2, 0)": [45, 52, 79, 86, 100, 105, 168, 175, 201, 203, 225, 268, 282, 302, 317, 330, 342, 365, 368, 377, 381, 418, 430, 437, 454, 462, 510, 551, 630, 638]}, "dispersion_cm-1": {"(ζ, 0, 0)": {"ζ = 0": [-44, 0, 0, 0, 96, 106, 122, 152, 156, 168, 184, 241, 253, 295, 318, 348, 348, 355, 370, 377, 399, 402, 461, 490, 493, 494, 508, 551, 562, 615], "ζ = 1/2*": [-42, 34, 44, 69, 88, 110, 116, 145, 148, 176, 186, 246, 252, 282, 318, 327, 354, 360, 363, 371, 395, 410, 445, 472, 490, 498, 538, 553, 563, 611], "ζ = 1": [-36, 42, 66, 76, 88, 112, 117, 142, 145, 173, 207, 238, 257, 261, 312, 322, 348, 365, 366, 369, 390, 407, 437, 468, 488, 494, 554, 554, 567, 606]}, "(0, ζ, 0)": {"ζ = 0": [-44, 0, 0, 0, 96, 122, 150, 152, 155, 184, 189, 241, 253, 295, 305, 318, 348, 370, 377, 390, 402, 411, 460, 461, 490, 507, 522, 551, 562, 632], "ζ = 1/12*": [-48, 18, 37, 42, 95, 120, 139, 160, 170, 188, 192, 252, 255, 295, 302, 318, 346, 368, 378, 387, 401, 412, 446, 473, 489, 498, 519, 557, 561, 634], "ζ = 1/2*": [42, 52, 67, 81, 98, 112, 175, 175, 204, 208, 214, 262, 286, 303, 325, 339, 340, 360, 363, 377, 382, 420, 433, 439, 452, 455, 516, 548, 630, 638], "ζ = 1": [-36, 42, 66, 76, 88, 112, 117, 142, 145, 173, 207, 238, 257, 261, 312, 322, 348, 365, 366, 369, 390, 407, 437, 468, 488, 494, 554, 554, 567, 606]}, "(0, 0, ζ)": {"ζ = 0": [-44, 0, 0, 0, 96, 106, 122, 152, 168, 179, 215, 241, 253, 295, 305, 318, 348, 348, 370, 390, 402, 411, 461, 490, 493, 499, 517, 551, 562, 606], "ζ = 1/4*": [-43, 36, 42, 52, 98, 103, 107, 152, 180, 186, 206, 241, 248, 295, 306, 319, 327, 356, 361, 384, 412, 418, 462, 480, 493, 507, 521, 551, 558, 608], "ζ = 1/2": [-41, 57, 66, 69, 90, 105, 109, 133, 192, 197, 205, 238, 242, 296, 306, 315, 326, 340, 366, 382, 417, 426, 466, 468, 494, 513, 523, 551, 555, 611]}}, "density_of_states": {"bin_width_cm-1": 40, "percent_of_modes": [1, 9, 8, 4, 8, 5, 6, 6, 11, 9, 7, 8, 4, 4, 3, 5, 0], "percent_imaginary": 1.5}, "mean_frequency_cm-1": null, "zero_point_energy_meV_per_atom": null, "vibrational_entropy_J_per_K_mol_atoms": null, "isochoric_heat_capacity_J_per_K_mol_atoms": null}, "ground_state": {"method": "r²SCAN", "program": "our DFT code", "energy_above_hull_meV_per_atom": 38, "magnetic_order": "none"}, "notes_on_the_results": {"notes": ["There are imaginary modes at 4 of the 6 wavevectors that were calculated. The lowest calculated mode is 44i cm⁻¹ at Γ. It has 82% of its kinetic energy on Bi and 18% on O, and moves the atoms mostly along b. O moves furthest. So the crystal would distort at 0 K, unless zero-point motion prevents it. Heat can make such a structure stable, which harmonic phonons can't show.", "The sums over the modes don't count as values, since they need every mode to be real. With every imaginary mode, which is 1.5% of all, taken as a real one of the same size, the sums over the zone give a mean frequency of 306 cm⁻¹, a zero-point energy of 56.9 meV per atom, and at 298 K an entropy of 23.5 and a heat capacity of 20.2 J/(K·mol of atoms).", "The remaining notes are on the crystal's structure and ground state.", "Another structure of this formula, one from the Materials Project in space group C2/c, lies 13 meV per atom below the crystal.", "Without spin–orbit coupling, a wide gap in r²SCAN of an oxide of Bi is typically within about 10% of the measured edge of absorption."]}, "run_times": {"this_property": ["Our DFT code, r²SCAN single point, 21 runs (10 atoms, 128 k-points): 13 to 24 s each on 4 vCPUs (AMD EPYC), summing to 6.1 min.", "Our DFT code, r²SCAN single point, 62 runs (20 atoms, 64 k-points): 10 to 23 s each on 16 vCPUs (AMD EPYC), summing to 14 min.", "Our DFT code, r²SCAN DFPT permittivity and Born charges with their ground state (10 atoms, 72 k-points, further k-points of its own for the field's response): 11 s on 16 vCPUs (AMD EPYC).", "phonopy, phonon spectrum and thermal properties from given force constants (10 atoms): 4 s on 4 vCPUs (AMD EPYC).", "phonopy, phonon density of states from given force constants (10 atoms): 3 s on 4 vCPUs (AMD EPYC).", "phonopy, phonon dispersion from given force constants (10 atoms): 2 s on 4 vCPUs (AMD EPYC).", "Together these used 4.1 vCPU-hours."]}}